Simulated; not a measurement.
{"formula": "CaZrV2O8", "space_group": "I-4m2", "property": "point defect", "of": {"defect": "F on O's site", "site": ["O", "8i", 0.3219, 0, 0.0612]}, "method": {"name": "HSE06 supercell at one k-point, with the atoms held where r²SCAN left them after a search in PBEsol, and corrected for its size", "program": "VASP 6.6.1, with our DFT code for the band gap and the permittivities, and pydefect 0.10.1 for the correction"}, "notes": ["Only the nearest neighbours are listed, so longer bonds may be left out.", "In such a compound of V, HSE06's gap may be too wide as well as too narrow, and the levels' depths err with it.", "The remaining notes are on the crystal's structure and ground state.", "In our tests on thirteen oxides of pentavalent V, the gap in r²SCAN was from 13% narrower than the measured one to 30% wider, and more often wider."], "caution": "Some of these results are doubtful; see the notes after them.", "structure": {"cell": {"a": 7.011, "c": 6.143}, "sites": [["Ca", "2a", 0, 0, 0], ["Zr", "2c", 0, 0.5, 0.25], ["V", "2b", 0, 0, 0.5], ["V", "2d", 0, 0.5, 0.75], ["O", "8i", 0.1964, 0, 0.6649], ["O", "8i", 0.3219, 0, 0.0612]], "relaxed_in": "r²SCAN", "starting_structure": "a calculated one from the Materials Project"}, "values": {"host_band_gap_eV": 3.98, "stable_charges": [1, 0], "further_charges_may_be_stable": true, "transition_levels": [{"charges": "+1/0", "above_valence_band_eV": 3.11, "below_conduction_band_eV": 0.87}]}, "ground_state": {"method": "r²SCAN", "program": "our DFT code", "energy_above_hull_meV_per_atom": 0, "magnetic_order": "none"}, "notes_on_the_results": {"notes": ["Charges from +1 to −1 were calculated, in a supercell of 72 atoms whose images lie 9.9 Å apart. There, at one mean-value k-point, away from Γ, VASP relaxed ten defect structures with PBEsol, and then, with r²SCAN, the best at each charge that the defect held. A relaxation stops, often at its first step in the second functional, once it is predicted to gain under 4 meV more in the first or 8 meV in the second, and that gain is counted. One that runs out of steps may have up to 50 meV left. The size correction (after Kumagai and Oba) uses a static permittivity of 13 to 21 by axis. Of two sites it is on the one that is lowest at a charge of +1, by 0.21 eV in PBEsol. Its other charges were started only there, and on another site its levels may differ.", "VASP then ran HSE06 on three of the defect's structures and on the perfect cell, with the atoms held. Those are the states that were stable in r²SCAN or might become so, and the hybrid hasn't tested any other charge. The valence-band top is the perfect cell's highest level, moved by r²SCAN's step from its k-point to the true top, and the gap of 4.0 eV is HSE06's by our DFT code.", "As the Fermi level rises through the gap, the defect's charge goes from +1 to 0. (+1/0) lies 3.11 eV above the valence-band top and 0.87 eV below the conduction-band bottom. No negative state was found to be stable in the gap (but no starting structure put a second electron into the first one's distortion).", "Counting from the valence-band top, the study from r²SCAN's energies, in the same gap, has (+1/0) at 3.02 eV. That study's energy at a charge of 0 isn't plain r²SCAN's, whose self-interaction tends to spread a carrier. The trapped electron's energy is taken from its orbital, as calculated in the same structure without that carrier.", "At a charge of +1, it has 1 V at 1.82 Å and 1 Ca at 2.28 Å, where O had 1 V at 1.70 Å, 1 Zr at 2.28 Å and 1 Ca at 2.29 Å (of which 1 Zr is now 2.54 Å away). At a charge of 0, with one unpaired electron and 91% of the atoms' spin on one V, it has 1 V at 1.85 Å and 1 Ca at 2.25 Å, where O had 1 V at 1.70 Å, 1 Zr at 2.28 Å and 1 Ca at 2.29 Å (of which 1 Zr is now 2.50 Å away).", "At a charge of 0, HSE06 leaves a force of 0.8 eV/Å, net of any in the perfect cell, on an atom, so that state might gain up to some tenths of an eV by relaxing. With self-interaction taken out, the study in r²SCAN traps an electron 0.96 eV from the conduction-band bottom, at a charge of 0. Methods can differ by half an eV or more on such a carrier, even on one structure.", "At a charge of −1 the extra electrons spread widely from each of the search's usual starting structures that settled in PBEsol, whose conduction band lies too low. So three distorted starting structures were relaxed again at a k-point where that band lies 0.29 eV higher. None gave a settled structure with those electrons localised in the gap. A DX centre isn't ruled out."], "on_the_method": {"known_error": "Twenty donors' levels were 0.13 eV from measured ones on average, but the eight deeper than 0.1 eV were 0.3 off and the worst 1.2."}}, "run_times": {"this_property": ["Our DFT code, r²SCAN single point (12 atoms, 4×4×4 k-mesh): 4 s on 4 vCPUs (AMD EPYC 9R45).", "Our DFT code, HSE06 single point with band energies (12 atoms, 4×4×4 k-mesh, bands at 1 k-point): 28 s on 16 vCPUs (AMD EPYC).", "Our DFT code, r²SCAN single point with band energies (12 atoms, 5×5×5 k-mesh, bands at 4 k-points): 8 s on 4 vCPUs (AMD EPYC).", "Our DFT code, r²SCAN DFPT Γ-point phonons, permittivity and Born charges with their ground state (12 atoms, 5×5×5 k-mesh, further k-points of its own for the field's response): 1.8 min on 4 vCPUs (Intel Xeon Platinum 8488C).", "pydefect, finite-size charge corrections, 13 runs: 2 to 4 s each on 4 vCPUs (AMD EPYC), summing to 34 s.", "Its runs, timed or not, include those on the perfect crystal, and the semilocal search for the defect's structures."]}}